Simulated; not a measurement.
{"formula": "LaAg4Ga2", "space_group": "Cmmm", "property": "orbital make-up of the electronic states", "method": {"name": "r²SCAN, with Löwdin's projections of the states", "program": "our DFT code", "known_error": "In our tests on 61 crystals, our DFT code and VASP agreed within 0.05 eV on a centre and 1 point on a share nine times in ten, but another choice of orbitals often changes a share by 10 to 60% of itself, and typically moves a centre by 0.1 eV, or by 0.3 for an early metal's d and 0.7 for a metal's p."}, "notes": ["Our DFT code projects the states on free atoms' orbitals, made orthogonal by Löwdin's method, and our own script averages over energy, so counts and shares are approximate.", "A shell's centre is the mean energy of the middle 80% of its filled states, over all its element's atoms, and its marks are the means around their 10% and 90% points. Its count includes its share of the bonds, so a formally empty shell has one too.", "Energies are from the Fermi level, and states are counted down to −12 eV, or −17 for La 5d, Ga 4s and Ga 4p. A shell may have gaps between its marks, so its centre is a mean and needn't be a level. Weight in a distant band can pull a mark far out, and the centre too.", "Densities of states are of both spins, and are converged to about 5%, except beside narrow peaks and in dips. Those at the Fermi level are averaged over about 0.1 eV, so beside a steep edge they take in its tail.", "The rest of the states lies in shells that aren't named, such as most elements' outer s, or in no orbital, as between the atoms. Most metals' empty p shells aren't projected on, so their neighbours' counts and shares take in part of that weight.", "The d shell of La is wide enough to take in part of the neighbours' states, so its weight in the filled states and at the Fermi level can be too high.", "The f shell of La is empty in the free atom, so its count is mixed in from other states, and its weight in the filled states and at the Fermi level depends much on the projection."], "values": {"filled_shells": {"La 5d": {"electrons_per_atom": 2.1, "centre_eV": -2.07, "lower_mark_eV": -6.4, "upper_mark_eV": -0.2}, "La 4f": {"electrons_per_atom": 0.1, "centre_eV": -1.72, "lower_mark_eV": -5.4, "upper_mark_eV": -0.2}, "Ag 4d": {"electrons_per_atom": 9.8, "centre_eV": -4.93, "lower_mark_eV": -6.0, "upper_mark_eV": -3.9}, "Ga 4s": {"electrons_per_atom": 1.2, "centre_eV": -6.78, "lower_mark_eV": -8.5, "upper_mark_eV": -2.2}, "Ga 4p": {"electrons_per_atom": 2.5, "centre_eV": -2.51, "lower_mark_eV": -6.2, "upper_mark_eV": -0.4}}, "states_at_the_fermi_level_per_eV_per_atom": 0.45, "mean_states_per_eV_per_atom_in_ranges_from_the_fermi_level": {"−1.5 to 0 eV": 0.45, "−0.3 to 0 eV": 0.46, "0 to 0.3 eV": 0.4, "0 to 1.5 eV": 0.37}, "shares_at_the_fermi_level_percent": {"La 5d": 34, "Ga 4p": 30, "Ag 4d": 8, "Ga 4s": 4, "La 4f": 3, "the rest": 22}, "states_at_the_fermi_level_per_eV_per_atom_of_its_element": {"La 5d": 1.08, "La 4f": 0.087, "Ag 4d": 0.061, "Ga 4s": 0.061, "Ga 4p": 0.47}}, "structure": {"cell": {"a": 4.468, "b": 13.995, "c": 4.486}, "sites": [["La", "2a", 0, 0, 0], ["Ag", "4i", 0, 0.3155, 0], ["Ag", "4j", 0, 0.1861, 0.5], ["Ga", "4j", 0, 0.4123, 0.5]], "relaxed_in": "r²SCAN", "starting_structure": "a calculated one from the Alexandria database"}, "ground_state": {"method": "r²SCAN", "program": "our DFT code", "energy_above_hull_meV_per_atom": 36, "magnetic_order": "none"}, "notes_on_the_results": {"notes": ["Within 1.5 eV of the Fermi level the density of states, per eV and atom and averaged over about 0.1 eV, is highest (0.58) at −0.40 eV. Within 1.5 eV of the Fermi level it is lowest (0.33) at +0.45 eV."]}, "run_times": {"this_property": ["Our DFT code, r²SCAN single point with density of states (7 atoms, 8×8×8 k-mesh, 3,840-point k-mesh for the density of states): 31 s on 16 vCPUs (AMD EPYC)."]}}